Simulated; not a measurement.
{"formula": "CoBe5", "space_group": "F-43m", "property": "magnetocrystalline anisotropy and orbital moments", "method": {"name": "r²SCAN with spin–orbit coupling, by second variation with a local stand-in for r²SCAN's exchange–correlation kernel in the spins' response", "program": "dft", "known_error": "We haven't tested its orbital moments against measurements."}, "notes": ["Orbital moments are means over a site's atoms, within atomic spheres, in second variation, and positive where parallel to the atom's spin.", "The finest k-mesh has 729 points, with 40 empty bands and a smearing of 0.1 eV.", "The remaining notes are on the crystal's structure and ground state.", "r²SCAN puts the magnetic metals Cr, Fe and Co too low in energy beside many of their compounds, so one that has been made can seem unstable, most of all where that element is among its competing phases."], "caution": "The crystal's structure or ground state is in some doubt; see the notes after the results.", "values": {"anisotropy_constant_MJ_per_m3": null, "orbital_moments_μB": {"spins along a": {"Co": 0.014}}}, "structure": {"cell": {"a": 5.763}, "sites": [["Co", "4a", 0, 0, 0], ["Be", "4c", 0.25, 0.25, 0.25], ["Be", "16e", 0.6257, 0.6257, 0.6257]], "relaxed_in": "r²SCAN", "starting_structure": "a calculated one from the Materials Project"}, "ground_state": {"method": "r²SCAN", "program": "dft", "energy_above_hull_meV_per_atom": 10, "magnetic_order": "ferromagnetic", "kind_of_order_is_decided_in_this_method": false}, "notes_on_the_results": {"notes": ["Spin–orbit coupling is added to the collinear state by second variation. In r²SCAN the spin moments within atomic spheres are Co 0.15 μB.", "The crystal and its order are cubic, so to second order in the coupling no direction is favoured. The fourth-order constant that is left isn't calculated. In a metal it is usually some hundredths of a MJ/m³, but can be much more where an atom has a large orbital moment.", "The remaining notes are on the crystal's structure and ground state.", "The magnetic order is undecided, since the lowest states are too close to rank with confidence. DFT often gives a metal weak moments that the real one lacks, so this one's may not be real."]}, "run_times": {"this_property": ["r²SCAN single point with force-theorem magnetic anisotropy (6 atoms, 9×9×9 k-mesh, spin-polarised): 18 s on 4 vCPUs (AMD EPYC)."]}}